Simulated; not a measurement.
{"formula": "AgNi2O4", "space_group": "R-3m", "property": "band gap", "method": {"name": "HSE06, without phonons or spin–orbit coupling", "program": "dft", "known_error": "In our tests HSE06 and r²SCAN disagreed on which magnets are half-metals, as on Co₂MnSi and Co₂FeSi, and we have no test of one spin's gap against measurement."}, "notes": ["HSE06 exaggerates a metal's splitting of the spins, and can make a half-metal of one that really has no such gap, or no moments.", "The calculation keeps the crystal's symmetry, so it could miss a gap that needs orbitals or charges to order, or atoms to pair.", "The remaining notes are on the crystal's structure and ground state.", "r²SCAN+U can choose the wrong magnetic order, or give one to a crystal that really has none.", "With a U, an order of the d orbitals can distort a crystal far more than it really does."], "caution": "The crystal's structure or ground state is in some doubt; see the notes after the results.", "structure": {"cell": {"a": 6.025, "c": 14.41}, "sites": [["Ag", "6c", 0, 0, 0.3766], ["Ni", "3a", 0, 0, 0], ["Ni", "9d", 0.5, 0, 0.5], ["O", "6c", 0, 0, 0.2287], ["O", "18h", 0.1382, 0.8618, 0.0847]], "relaxed_in": "r²SCAN+U (U = 2.4 eV on Ni)", "starting_structure": "a calculated one from the Open Quantum Materials Database"}, "values": {"band_gap_eV": 0.0, "gap_of_one_spin_eV": 2.24, "sizes_of_the_largest_moments_within_atomic_spheres_μB": {"Ni": 1.22, "O": 0.34, "Ag": 0.29}}, "ground_state": {"method": "r²SCAN+U", "program": "dft", "energy_above_hull_meV_per_atom": 90, "band_gap_eV": 0.0, "magnetic_order": "ferrimagnetic"}, "notes_on_the_results": {"notes": ["It is a half-metal in HSE06: the minority spin has a gap of 2.24 eV, with the Fermi level about 0.9 eV above the gap's lower edge.", "In r²SCAN+U it is a half-metal too.", "The remaining notes are on the crystal's structure and ground state.", "The crystal's relaxation began in space group Fd-3m with 14 atoms in the primitive cell, and didn't keep that symmetry.", "Another structure of this formula, one from our own calculations in space group P2/m, lies 38 meV per atom below the crystal.", "The crystal comes out as a metal with its U, which suits insulators: a U favours moments, and an order of charges or orbitals that would open a gap can be missed."]}, "run_times": {"this_property": ["HSE06 single point with band energies, 2 runs (14 atoms, 98 k-points, bands at 9 k-points, spin-polarised): 88 to 98 s each on 16 vCPUs (AMD EPYC).", "PBEsol+U single point, 2 runs (14 atoms, 16 k-points, spin-polarised): 5 to 6 s each on 4 vCPUs (AMD EPYC).", "PBEsol+U search for the lowest filling of the orbitals (14 atoms, 16 k-points, spin-polarised, light settings): 9 s on 4 vCPUs (AMD EPYC).", "Together these used 51 vCPU-minutes."]}}